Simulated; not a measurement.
{"formula": "RbPSe6", "space_group": "Pca2_1", "property": "relaxed structure and ground state", "method": {"name": "r²SCAN", "program": "dft", "in_general": "The crystal is relaxed with density functional theory in a plane-wave PAW code, using r²SCAN, a meta-GGA functional, with spin. DFT starts from a learned potential's guess (PET-MAD or PET-OMat) where that lies near the starting structure, and from the starting structure too where the guess goes far. A few collinear magnetic orders are tried wherever a moment survives, and the relaxation keeps the starting symmetry unless such an order lowers it. All this is at 0 K, for perfectly ordered crystals, without zero-point energy, spin–orbit coupling, a Hubbard U or long-range dispersion forces."}, "structure": {"cell": {"a": 12.009, "b": 6.982, "c": 11.68}, "sites": [["Rb", "4a", 0.1297, 0.1844, 0], ["P", "4a", 0.165, 0.7788, 0.313], ["Se", "4a", 0.0836, 0.6818, 0.1424], ["Se", "4a", 0.1027, 0.2541, 0.6899], ["Se", "4a", 0.1236, 0.0746, 0.3425], ["Se", "4a", 0.1313, 0.9375, 0.6138], ["Se", "4a", 0.138, 0.5732, 0.4479], ["Se", "4a", 0.1506, 0.7409, 0.778]], "relaxed_in": "r²SCAN", "starting_structure": "a measured one from the Crystallography Open Database", "before_relaxation": {"space_group": "Pca2_1", "cell": {"a": 11.776, "b": 6.858, "c": 11.46}, "sites": [["Rb", "4a", 0.1322, 0.19, 0], ["P", "4a", 0.166, 0.7753, 0.3067], ["Se", "4a", 0.0851, 0.679, 0.1334], ["Se", "4a", 0.103, 0.256, 0.6888], ["Se", "4a", 0.126, 0.0779, 0.3351], ["Se", "4a", 0.1291, 0.9362, 0.6114], ["Se", "4a", 0.1344, 0.5654, 0.4426], ["Se", "4a", 0.1461, 0.7378, 0.7781]]}}, "values": {"volume_Å3_per_atom": 30.61, "density_g_per_cm3": 4.0, "formation_energy_eV_per_atom": -0.423, "cohesive_energy_eV_per_atom": 2.84, "band_gap_eV": 2.15, "least_direct_gap_eV": 2.17, "magnetic_order": "none"}, "measured": ["Measured at an unlisted temperature: a = 11.776 Å, b = 6.858 Å and c = 11.460 Å (Chung et al., Inorganic Chemistry, 2004; COD 4310931). The relaxed volume is 5.8% larger. In the measured cell, the relaxed fractional coordinates put every atom within 0.08 Å of its measured place."], "notes_on_the_results": {"notes": ["Relaxed RbPSe₆: space group Pca2_1, 32 atoms in the primitive cell, 30.61 Å³ per atom, 4.00 g/cm³", "Neighbours: Rb has 12 Se at 3.51 to 4.07 Å [3 more Se at 4.68 to 4.71 Å]. P has 4 Se at 2.15 to 2.32 Å. Se1 has 1 P at 2.32 Å, 1 Se at 2.35 Å (P–Se–Se 98°) and 2 Rb at 3.89 and 3.92 Å. Se2 and Se4 have 2 Se at 2.35 to 2.41 Å (103 to 104° apart) and 2 Rb at 3.51 to 3.94 Å. Se3 has 1 P at 2.15 Å and 3 Rb (1 at 3.57, 1 at 3.99 and 1 at 4.07 Å). Se5 has 1 P at 2.16 Å and 2 Rb at 3.68 and 3.94 Å. Se6 has 1 P at 2.27 Å, 1 Se at 2.37 Å (P–Se–Se 100°) and 1 Rb at 4.05 Å. The shortest Rb–P distance is 4.17 Å.", "Formation energy: −0.423 eV per atom, from bcc Rb (space group Im-3m), black P (space group Cmce; measured enthalpies usually start from red P or else from white P, which lies higher) and trigonal Se (space group P3_121).", "Magnetism: no moments survive from a start with parallel spins.", "Band gap (r²SCAN): 2.15 eV, indirect, from Γ to the zone-boundary point k = (0.5, 0, 0). At their nearest, the two edges' k-points lie 0.26 Å⁻¹ apart. The least direct gap is 2.17 eV, at a point near k = (0.38, 0, 0). Here k is in the reciprocal axes of the conventional cell."]}, "run_times": {"this_calculation": ["The learned potential PET-MAD, first guess at the structure, which DFT may not use (32 atoms): 13 s on 4 vCPUs (AMD EPYC).", "r²SCAN single point (32 atoms, 12 k-points, spin-polarised): 26 s on 16 vCPUs (AMD EPYC).", "r²SCAN relaxation, 2 runs (32 atoms): 38 s (54 k-points, 2 steps) and 99 s (12 k-points, 12 steps) on 16 vCPUs (AMD EPYC).", "r²SCAN single point with band energies, 3 runs (32 atoms, 12 k-points): from 15 s (bands at 8 k-points) to 1.9 min (bands at 47 k-points) on 16 vCPUs, summing to 3.0 min.", "Together these used 93 vCPU-minutes."]}}